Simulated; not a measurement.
{"formula": "LiOsO4", "space_group": "P2/c", "property": "electric field gradients and quadrupole couplings", "method": {"name": "r²SCAN", "program": "dft", "known_error": "These runs use's own PAW data, which differ from the ground state's."}, "notes": ["The gradients are for atoms at rest. Vzz is the tensor's principal value of largest size. A coupling is the size of eQVzz/h, for the isotope's tabulated quadrupole moment Q (Stone, IAEA, INDC(NDS)-0833, 2021). A site's number counts its element's sites in the structure's order.", "Spin–orbit coupling is left out, which can move the gradients at and beside Os. In our tests it moved some heavy elements' by next to nothing, and Bi's in Bi₂Se₃ by over half.", "We haven't compared a gradient at Os with measurement, so the known error doesn't cover it."], "caution": "Some of these results are doubtful; see the notes after them.", "structure": {"cell": {"a": 4.743, "b": 5.557, "c": 4.95, "beta": 92.72}, "sites": [["Li", "2e", 0, 0.1652, 0.25], ["Os", "2f", 0.5, 0.6716, 0.25], ["O", "4g", 0.2396, 0.1347, 0.6156], ["O", "4g", 0.2985, 0.3915, 0.0629]], "relaxed_in": "r²SCAN", "starting_structure": "a calculated one from the Open Quantum Materials Database"}, "values": {"sites": {"Li": {"Vzz_1e21_V_per_m2": 0.02}, "Os": {"Vzz_1e21_V_per_m2": -15.7, "asymmetry": 0.21, "Vzz_axis": "along c", "isotope": "189Os", "quadrupole_coupling_size_MHz": 326, "highest_NQR_line_MHz": 164}, "O1": {"Vzz_1e21_V_per_m2": 3.89, "asymmetry": 0.45, "isotope": "17O", "quadrupole_coupling_size_MHz": 2.41, "highest_NQR_line_MHz": 0.697}, "O2": {"Vzz_1e21_V_per_m2": 5.68, "asymmetry": 0.55, "isotope": "17O", "quadrupole_coupling_size_MHz": 3.52, "highest_NQR_line_MHz": 1.0}}}, "ground_state": {"method": "r²SCAN", "program": "dft", "energy_above_hull_meV_per_atom": 15, "magnetic_order": "none"}, "notes_on_the_results": {"notes": ["By Löwdin's projections in the DFT code, Os's d orbitals hold 5.51 electrons, and dxy + dx²−y² − (dxz + dyz)/2 − dz² is −0.21, with z along the axis of Vzz. These counts move charge from anions to cations, so they compare only between sites with like neighbours, and to about 0.03 electron. A positive imbalance makes Vzz more positive, but uneven p orbitals, which aren't counted, often outweigh it.", "At Li, O1 and O2, a coarser mesh of k-points may change the gradient by up to a quarter, or by 0.04 × 10²¹ V/m² where it is small.", "At Li the asymmetry comes out as 0.73, and 7Li's coupling and highest NQR line as 0.021 and 0.011 MHz. Only Vzz is given as a value, and it shows only that the gradient is near zero, since in a metal so small a one may be mostly the k-mesh's noise."]}, "run_times": {"this_property": ["r²SCAN single point with electric field gradients (12 atoms, 1,440 k-points): 37 s on 4 vCPUs (Intel Xeon).", "r²SCAN single point with electric field gradients on a coarser k-mesh as a check (12 atoms, 660 k-points): 44 s on 4 vCPUs (Intel Xeon).", "r²SCAN single point (12 atoms, 660 k-points): 17 s on 16 vCPUs (Intel Xeon).", "Together these used 9.9 vCPU-minutes."]}}